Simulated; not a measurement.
{"series": "SiBrN(CH3)2*, on the clean faces of conductors", "what_changes": "the face", "about": "These values are gathered from the members' own records, and the series may have further members that aren't given here. A pair of members is compared in the methods that have both. The methods disagree on it if two put it in opposite orders, each by more than any stated margin, and it's otherwise too close to tell if one is within that margin. Signs are counted likewise. A percentage is null where the mean size is within the margin. Agreement between methods doesn't show that they're right.", "quantities": [{"quantity": "the energy of 2 CH4(g) + NH3(g) + SiH4(g) + HBr(g) → SiBrN(CH3)2* + 5 H2(g), in eV", "methods_and_checks": ["Plane-wave PAW DFT. rev-vdW-DF2 made the structures and vibrations, from starts that learned potentials proposed, and r²SCAN+rVV10, optB88-vdW and RPBE are single points on those structures. optB88-vdW is close kin to rev-vdW-DF2, so their agreement shows little, and RPBE has no dispersion, so it binds large fragments too weakly. A star marks what is adsorbed. Each fragment is alone in its cell on a clean face, where a film that grows is crowded and rough. Energies are electronic, with no zero-point energy unless they say so. Against 9 binding energies of H, O and small molecules on Ru, Rh and Ir, derived from measurements, the mean absolute error was 0.33 eV (29% of the mean size) in rev-vdW-DF2, 0.49 (43%) in r²SCAN+rVV10, 0.33 (29%) in optB88-vdW and 0.29 (25%) in RPBE. In rev-vdW-DF2, all of them were too strong. RPBE's error is mostly that of NH₃ and two alkanes, which it binds too weakly or not at all. In rev-vdW-DF2, 7 differences between them of over 0.2 eV (0.61 on average) were 25% off, and 100% had the right sign. So rev-vdW-DF2 missed our pass mark (0.2 eV and 25%, with differences under 50% off and 85% right in sign). Trends between faces are barely tested. No measured case had a halogen, a precursor or a large ligand, or was on Mo or a compound."], "members": [{"member": "C49-TiSi₂(021)", "rev-vdW-DF2": -0.53, "r²SCAN+rVV10": -0.37, "optB88-vdW": -0.51, "RPBE": 1.08}, {"member": "C54-TiSi₂(111)", "rev-vdW-DF2": -0.26, "r²SCAN+rVV10": 0.01, "optB88-vdW": -0.26, "RPBE": 1.31}, {"member": "C54-TiSi₂(131)", "note": "It has a pose 0.74 eV lower in rev-vdW-DF2 that counts as broken, though its Si–Br distance is only 3.14 Å, so its energy depends on where a bond is taken to end. In DFT 4 of its 6 starts didn't stay whole, and the lowest of those became SiN(CH3)2* + Br*, so this minimum may be a high and short-lived one, whose energy is no guide to how strongly the face binds it.", "rev-vdW-DF2": -1.11, "r²SCAN+rVV10": -0.84, "optB88-vdW": -1.12, "RPBE": 0.76}, {"member": "HfSi(210)", "rev-vdW-DF2": -0.98, "r²SCAN+rVV10": -0.7, "optB88-vdW": -1.02, "RPBE": 0.89}, {"member": "Mo₃Si(110)", "rev-vdW-DF2": -0.9, "r²SCAN+rVV10": -0.71, "optB88-vdW": -0.93, "RPBE": 0.78}, {"member": "Mo₅Si₃(110)", "rev-vdW-DF2": -0.62, "r²SCAN+rVV10": -0.41, "optB88-vdW": -0.69, "RPBE": 1.01}, {"member": "NbSi₂(10-12)", "rev-vdW-DF2": -0.84, "r²SCAN+rVV10": -0.63, "optB88-vdW": -0.77, "RPBE": 0.95}, {"member": "TaSi₂(10-12)", "rev-vdW-DF2": -0.84, "r²SCAN+rVV10": -0.67, "optB88-vdW": -0.76, "RPBE": 0.97}, {"member": "TiSi(210)", "rev-vdW-DF2": -0.82, "r²SCAN+rVV10": -0.48, "optB88-vdW": -0.84, "RPBE": 1.08}, {"member": "ZrSi₂(021)", "rev-vdW-DF2": -0.53, "r²SCAN+rVV10": -0.41, "optB88-vdW": -0.57, "RPBE": 0.98}, {"member": "hexagonal MoSi₂(10-11)", "rev-vdW-DF2": -0.97, "r²SCAN+rVV10": -0.81, "optB88-vdW": -0.88, "RPBE": 0.91}, {"member": "tetragonal MoSi₂(110)", "rev-vdW-DF2": -0.94, "r²SCAN+rVV10": -0.82, "optB88-vdW": -0.96, "RPBE": 0.8}, {"member": "tetragonal MoSi₂(112)", "rev-vdW-DF2": -0.59, "r²SCAN+rVV10": -0.45, "optB88-vdW": -0.59, "RPBE": 1.11}, {"member": "tetragonal WSi₂(112)", "rev-vdW-DF2": -0.62, "r²SCAN+rVV10": -0.52, "optB88-vdW": -0.62, "RPBE": 1.1}], "agreement": {"margin": 0.05, "all methods but RPBE": {"on_each_member's_sign": {"agree": 13, "disagree": 0, "too_close_to_tell": 1}, "on_each_pair's_order": {"agree": 67, "disagree": 5, "too_close_to_tell": 19}}, "all methods": {"on_each_member's_sign": {"agree": 0, "disagree": 14}, "on_each_pair's_order": {"agree": 57, "disagree": 11, "too_close_to_tell": 23}}, "r²SCAN+rVV10 against rev-vdW-DF2": {"on_each_member's_sign": {"agree": 13, "disagree": 0, "too_close_to_tell": 1}, "on_each_pair's_order": {"agree": 70, "disagree": 0, "too_close_to_tell": 21}, "mean_difference": 0.196, "mean_absolute_difference_as_percent_of_the_mean_size": 26.0, "mean_absolute_difference_in_changes_between_members_as_percent_of_their_mean_size": 30.9}, "optB88-vdW against rev-vdW-DF2": {"on_each_member's_sign": {"agree": 14, "disagree": 0}, "on_each_pair's_order": {"agree": 76, "disagree": 0, "too_close_to_tell": 15}, "mean_difference": 0.00214, "mean_absolute_difference_as_percent_of_the_mean_size": 4.6, "mean_absolute_difference_in_changes_between_members_as_percent_of_their_mean_size": 20.0}, "RPBE against rev-vdW-DF2": {"on_each_member's_sign": {"agree": 0, "disagree": 14}, "on_each_pair's_order": {"agree": 62, "disagree": 6, "too_close_to_tell": 23}, "mean_difference": 1.73, "mean_absolute_difference_as_percent_of_the_mean_size": 230.1, "mean_absolute_difference_in_changes_between_members_as_percent_of_their_mean_size": 54.9}}}]}